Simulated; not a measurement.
{"formula": "BaMgMnTe3", "space_group": "Cmcm", "property": "Bader charges", "method": {"name": "r²SCAN+rVV10, with Bader's analysis of the density", "program": "our DFT code", "known_error": "In our tests on over 100 crystals, our DFT code's and VASP's mean charges of an element differed by 0.01 e in the median, and by about 0.3 e at most, in perchlorates, where our DFT code's match a calculation with all the electrons."}, "notes": ["A Bader charge is not an oxidation state: in a salt it's usually smaller, and in an alloy it also counts how the atoms share the space.", "Our own script averages the atoms' charges, and gives any maximum of the density on a bond between two like atoms of a non-metal or metalloid to those atoms.", "The values leave out spin–orbit coupling.", "The remaining notes are on the crystal's structure and ground state.", "Without a U, the gap in r²SCAN+rVV10 of a compound with moments on an open d shell can be several times too narrow.", "With spin–orbit coupling a gap in r²SCAN+rVV10 is usually too narrow, so it needn't be nearer the real one than the gap without.", "r²SCAN+rVV10 can choose the wrong magnetic order, or give one to a crystal that really has none."], "caution": "The crystal's structure or ground state is in some doubt; see the notes after the results.", "values": {"mean_charges_e": {"Ba": 1.41, "Mg": 1.65, "Mn": 0.89, "Te": -1.32}, "mean_basin_volumes_Å3": {"Ba": 28.4, "Mg": 7.0, "Mn": 15.2, "Te": 44.9}}, "structure": {"cell": {"a": 4.47, "b": 14.937, "c": 11.098}, "sites": [["Ba", "4c", 0, 0.2454, 0.25], ["Mg", "4a", 0, 0, 0], ["Mn", "4c", 0, 0.5301, 0.25], ["Te", "4c", 0, 0.9273, 0.25], ["Te", "8f", 0, 0.3665, 0.5525]], "relaxed_in": "r²SCAN+rVV10", "starting_structure": "a calculated one from the Open Quantum Materials Database"}, "ground_state": {"method": "r²SCAN+rVV10", "program": "our DFT code", "energy_above_hull_meV_per_atom": 23, "magnetic_order": "antiferromagnetic"}, "notes_on_the_results": {"notes": ["The remaining notes are on the crystal's structure and ground state.", "The ground state's band edges weren't searched for again with spin–orbit coupling, so its gap with that may be too wide."]}, "run_times": {"this_property": ["Our DFT code, r²SCAN+rVV10 single point with Bader charges (24 atoms, 60 k-points, spin-polarised): 2.2 min on 16 vCPUs (AMD EPYC)."]}}